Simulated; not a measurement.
{"series": "Reduction of V(IV) with only water's ligands, at a net charge of q, to V(III), with a proton for each electron", "what_changes": "the net charge q, by protons", "about": "These values are gathered from the members' own records, and the series may have further members that aren't given here. A pair of members is compared in the methods that have both. The methods disagree on it if two put it in opposite orders, each by more than any stated margin, and it's otherwise too close to tell if one is within that margin. Signs are counted likewise. A percentage is null where the mean size is within the margin. Agreement between methods doesn't show that they're right.", "quantities": [{"quantity": "standard potential against the hydrogen electrode, in V, with 12 outer waters", "methods_and_checks": ["Single points in def2-TZVPD and SMD water, with any CCSD(T) in a local approximation (DLPNO) and near its basis limit, on B3LYP-D4's structures and vibrations of the lowest forms that a learned potential proposed, at 25 °C. Any CCSD(T) has ωB97M-V's outer waters. All methods share their arrangements, which scatter by about 6 kJ/mol a solute, so small differences between members may be chance. Against 76 potentials that were measured, or follow from measured constants, ωB97M-V's values with 12 outer waters were 0.20 V off on average (34% of their mean size), with a mean error of +0.12. The other methods' average misses were: PBE0-D3(BJ) 0.19, r²SCAN-D4 0.31, CCSD(T) 0.08 (on 12). Between like-charged cases that differ only in the ion or the ligand, the 104 changes were off by 35% of their measured mean size, and 96% of the 83 of 0.2 V or more had the right sign. Within one oxidation state, the 46 changes were off by 14% of their measured mean size, and 100% of the 35 of 0.2 V or more had the right sign. The check of ωB97M-V, whose marks were 0.3 V, 50% and 85%, was passed."], "members": [{"member": "q = +2", "note": "[VO(H₂O)₅]²⁺ + H⁺ + e⁻ ⇌ [V(OH)(H₂O)₅]²⁺. Its record lists a doubt.", "ωB97M-V": 0.66, "PBE0-D3(BJ)": 0.59, "r²SCAN-D4": 0.13}, {"member": "q = +1", "note": "[VO(OH)(H₂O)₄]⁺ + H⁺ + e⁻ ⇌ [V(OH)₂(H₂O)₄]⁺.", "ωB97M-V": 0.64, "PBE0-D3(BJ)": 0.54, "r²SCAN-D4": 0.1}, {"member": "q = 0", "note": "[VO(OH)₂(H₂O)₂] + H₂O + H⁺ + e⁻ ⇌ [V(OH)₃(H₂O)₃].", "ωB97M-V": 0.53, "PBE0-D3(BJ)": 0.32, "r²SCAN-D4": -0.02}], "agreement": {"margin": 0.05, "all methods": {"on_each_member's_sign": {"agree": 2, "disagree": 0, "too_close_to_tell": 1}, "on_each_pair's_order": {"agree": 2, "disagree": 0, "too_close_to_tell": 1}}, "PBE0-D3(BJ) against ωB97M-V": {"on_each_member's_sign": {"agree": 3, "disagree": 0}, "on_each_pair's_order": {"agree": 2, "disagree": 0, "too_close_to_tell": 1}, "mean_difference": -0.127, "mean_absolute_difference_as_percent_of_the_mean_size": 20.8, "mean_absolute_difference_in_changes_between_members_as_percent_of_their_mean_size": 107.7}, "r²SCAN-D4 against ωB97M-V": {"on_each_member's_sign": {"agree": 2, "disagree": 0, "too_close_to_tell": 1}, "on_each_pair's_order": {"agree": 2, "disagree": 0, "too_close_to_tell": 1}, "mean_difference": -0.54, "mean_absolute_difference_as_percent_of_the_mean_size": 88.5, "mean_absolute_difference_in_changes_between_members_as_percent_of_their_mean_size": 15.4}}}, {"quantity": "standard potential against the hydrogen electrode, in V, with no outer waters", "methods_and_checks": ["Single points in def2-TZVPD and SMD water, with any CCSD(T) in a local approximation (DLPNO) and near its basis limit, on B3LYP-D4's structures and vibrations of the lowest forms that a learned potential proposed, at 25 °C. Each species' form was chosen by ωB97M-V, allowing for outer waters, and so needn't be its lowest without them, or in another method. Against 76 potentials that were measured, or follow from measured constants, ωB97M-V's values with no outer waters were 0.47 V off on average (83% of their mean size), with a mean error of +0.43. The other methods' average misses were: PBE0-D3(BJ) 0.36, r²SCAN-D4 0.27, LC-ωPBE-D3(BJ) 0.44, CCSD(T) 0.29 (on 12). Between like-charged cases that differ only in the ion or the ligand, the 104 changes were off by 29% of their measured mean size, and 99% of the 83 of 0.2 V or more had the right sign. Within one oxidation state, the 46 changes were off by 18% of their measured mean size, and 100% of the 35 of 0.2 V or more had the right sign. The check of ωB97M-V, whose marks were 0.3 V, 50% and 85%, was missed."], "members": [{"member": "q = +2", "note": "[VO(H₂O)₅]²⁺ + H⁺ + e⁻ ⇌ [V(OH)(H₂O)₅]²⁺. Its record lists a doubt.", "ωB97M-V": 0.68, "PBE0-D3(BJ)": 0.61, "r²SCAN-D4": 0.17, "LC-ωPBE-D3(BJ)": 0.65}, {"member": "q = +1", "note": "[VO(OH)(H₂O)₄]⁺ + H⁺ + e⁻ ⇌ [V(OH)₂(H₂O)₄]⁺.", "ωB97M-V": 0.61, "PBE0-D3(BJ)": 0.52, "r²SCAN-D4": 0.08, "LC-ωPBE-D3(BJ)": 0.59}, {"member": "q = 0", "note": "[VO(OH)₂(H₂O)₂] + H₂O + H⁺ + e⁻ ⇌ [V(OH)₃(H₂O)₃].", "ωB97M-V": 0.25, "PBE0-D3(BJ)": 0.08, "r²SCAN-D4": -0.3, "LC-ωPBE-D3(BJ)": 0.18}], "agreement": {"margin": 0.05, "all methods": {"on_each_member's_sign": {"agree": 2, "disagree": 1}, "on_each_pair's_order": {"agree": 3, "disagree": 0}}, "PBE0-D3(BJ) against ωB97M-V": {"on_each_member's_sign": {"agree": 3, "disagree": 0}, "on_each_pair's_order": {"agree": 3, "disagree": 0}, "mean_difference": -0.11, "mean_absolute_difference_as_percent_of_the_mean_size": 21.4, "mean_absolute_difference_in_changes_between_members_as_percent_of_their_mean_size": 23.3}, "r²SCAN-D4 against ωB97M-V": {"on_each_member's_sign": {"agree": 2, "disagree": 1}, "on_each_pair's_order": {"agree": 3, "disagree": 0}, "mean_difference": -0.53, "mean_absolute_difference_as_percent_of_the_mean_size": 103.2, "mean_absolute_difference_in_changes_between_members_as_percent_of_their_mean_size": 9.3}, "LC-ωPBE-D3(BJ) against ωB97M-V": {"on_each_member's_sign": {"agree": 3, "disagree": 0}, "on_each_pair's_order": {"agree": 3, "disagree": 0}, "mean_difference": -0.04, "mean_absolute_difference_as_percent_of_the_mean_size": 7.8, "mean_absolute_difference_in_changes_between_members_as_percent_of_their_mean_size": 11.6}}}]}